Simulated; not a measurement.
{"formula": "Sc2Ni3Rh3", "space_group": "Pmmm", "property": "magnetic ordering temperature, exchange couplings and magnons", "method": {"name": "r²SCAN linear response, with a classical Monte Carlo", "program": "The DFT code and UppASD 6.0.2"}, "notes": ["The spins are turned slightly, with all the electrons free to relax, and the energy is mapped on E = −Σ J e·e over pairs of unit vectors, so a positive J favours parallel spins.", "The Curie–Weiss temperature is much rougher than an ordering temperature, and can have the wrong sign where couplings compete.", "A coupling's neighbours are the number of such pairs that an atom of its first site has, on average.", "An element's sites are numbered as they come in the structure.", "The remaining notes are on the crystal's structure and ground state.", "r²SCAN can give a metal moments that are too large, or that the real one lacks, and can choose the wrong order."], "caution": "Some of these results are doubtful; see the notes after them.", "values": {"curie_temperature_K": 315, "mean_field_temperature_K": 427, "curie_weiss_temperature_K": 410, "model_keeps_the_order": true, "magnon_bandwidth_meV": 720, "mean_spins_with_what_they_induce_μB": {"Ni1": 0.48, "Ni2": 0.59, "Rh1": 0.29, "Rh2": 0.27, "Rh3": 0.31}, "chief_couplings": [{"pair": "Ni1–Ni2", "distance_Å": 2.63, "neighbours": 4, "J_meV": 16.0}, {"pair": "Ni1–Ni2", "distance_Å": 4.69, "neighbours": 8, "J_meV": 4.3}, {"pair": "Ni2–Rh1", "distance_Å": 2.65, "neighbours": 2, "J_meV": 9.8}, {"pair": "Ni2–Rh3", "distance_Å": 2.69, "neighbours": 2, "J_meV": 8.0}, {"pair": "Ni2–Rh2", "distance_Å": 2.71, "neighbours": 2, "J_meV": 6.7}, {"pair": "Ni1–Rh1", "distance_Å": 2.73, "neighbours": 4, "J_meV": 6.4}, {"pair": "Rh2–Rh3", "distance_Å": 2.73, "neighbours": 4, "J_meV": 5.9}, {"pair": "Ni1–Ni1", "distance_Å": 3.88, "neighbours": 2, "J_meV": 6.0}]}, "structure": {"cell": {"a": 3.831, "b": 3.883, "c": 7.393}, "sites": [["Sc", "2q", 0, 0, 0.248], ["Ni", "1e", 0, 0.5, 0], ["Ni", "2t", 0.5, 0.5, 0.2436], ["Rh", "1b", 0.5, 0, 0], ["Rh", "1d", 0.5, 0, 0.5], ["Rh", "1g", 0, 0.5, 0.5]], "relaxed_in": "r²SCAN", "starting_structure": "a calculated one from the Alexandria database"}, "ground_state": {"method": "r²SCAN", "program": "dft", "energy_above_hull_meV_per_atom": 55, "magnetic_order": "ferromagnetic"}, "notes_on_the_results": {"notes": ["In this calculation it is a metal. The moment on Sc (0.11 μB) counts as induced, and not as a spin. Induced moments are by Hirshfeld's partitioning.", "All of one atom's couplings add up to: Ni1 +136, Ni2 +125, Rh1 +85.0, Rh2 +64.1, Rh3 +72.9 meV. The model fades them out between 12 and 24 Å, and each sum is of the faded ones, though the chief couplings are given whole.", "In the model this order is stable against every small turn, so no spiral, canting or other order lies lower.", "Moments this small change their size as they turn, which the model leaves out, so the temperatures may be wrong by a factor of two or more.", "The magnons are from linear spin-wave theory without anisotropy, and the stiffness D of ħω = Dq² is 469 meV Å², the geometric mean of three principal values that run from 340 to 630. That is an exchange stiffness A of 4.3 pJ/m. But the long waves depend too much on distant couplings for that to be given as a value. The higher magnons would be broadened by the electrons' spin flips. The model holds these small moments at a fixed size, so its magnons may be far off.", "The response is on a k-mesh of 1,000 points, with a smearing of 0.1 eV.", "A metal's distant couplings converge slowly. In our test on 142 metals of up to 16 atoms, by the force theorem, a k-mesh 1.5 times as fine, with the couplings faded out by 36 Å, changed the mean-field temperature by a median 1%. It changed those stiffnesses and magnon speeds that we would give as values by a median 3%, and one in ten by over 14%, and it reversed the order's stability against small turns in 9 of the metals."]}, "run_times": {"this_property": ["r²SCAN single point (8 atoms, 144 k-points, spin-polarised, light settings): 13 s on 4 vCPUs (AMD EPYC).", "r²SCAN single point with exchange couplings (8 atoms, 1,000 k-points, spin-polarised): 5.9 min on 16 vCPUs (Intel Xeon).", "UppASD, classical Heisenberg Monte Carlo temperature scan with the model's ground state and spin waves (6 spins and 9,398 couplings per cell, supercells of some thousands of spins): 9.5 min on 4 vCPUs (AMD EPYC).", "Together these used 2.2 vCPU-hours."]}}